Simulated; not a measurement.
{"material": "ZrO2 with Y on 12.5% of the cation sites and Ta on 12.5% of the cation sites, stress-free", "wanted": "its permittivity, stiffness and piezoelectric constants", "series": ["Fluorite oxides with 4 Y on cation sites and 4 Ta on cation sites, in a cell of 32 formula units, stress-free: the host changes", "ZrO2 with 4 X on cation sites and 4 Ta on cation sites, in a cell of 32 formula units, stress-free: the element X changes", "ZrO2 with n Y on cation sites and n Ta on cation sites, in a cell of 32 formula units, stress-free: the number n changes"], "method": "Plane-wave PAW DFT in our DFT code, at 0 K, in a neutral periodic cell of 32 formula units, Zr24Y4Ta4O64, with a smooth cutoff centred at 570 eV (510 in HSE06). Structures were searched with the learned potential PET-MAD, and relaxed on the forces of r²SCAN+rVV10. The cations are in one fixed quasi-random arrangement. The search for the tetragonal phase leans against forms in which Hf and Zr lose their eighth bond, so such a form can lie lower. The cell's edges are relaxed and its angles held, but for the monoclinic one. Values in r²SCAN, PBEsol, LDA and HSE06 are each relaxed again in that functional, on its own lattice. Gaps are between the last filled and the first empty level on four k-points that include Γ, after a search for lower electronic states. Optical permittivities and Born charges are by perturbation theory, on k-points that our DFT code refines. The ions' harmonic response, the stiffness and the Berry phases are by finite differences on the k-point (¼, ¼, ¼), and in HSE06 on those four points.", "definitions": "Permittivities are relative and at fixed strain, stiffnesses are at fixed field, and piezoelectric constants are the proper ones. All are those of one domain, with no part from moving walls, hopping defects or a change of phase. Axes 1, 2 and 3 are x, y and z, which lie along or near each cell's a, b and c. In the polar phase a is the long axis, and c points along the polarisation as counted from the fluorite structure. The tetragonal phase has a cell like the fluorite's, and its fourfold axis is that of its largest shift, which is usually a. d33f is along c, with the plane across it clamped. A mean is a third of the trace. The effective polar frequency is that at which one vibration with all the Born charges' strength would give the ions' part of the permittivity. The shifts are means along axis 3, for a field or a strain along it, and linearity is tested only there. Coordinations are Hoppe's effective ones.", "known_errors": ["Mean errors of r²SCAN+rVV10 against measurements at room temperature, with marks that were set beforehand: monoclinic and polar fluorites' static permittivity, 17% on 4 values (mark 25%); bulk yttria-stabilised zirconia's static permittivity, 21% on 4 values (mark 20%) and 44% on 1 change with doping, which misses; doped tetragonal and cubic films' static permittivity, 41% on 6 values (mark 25%), which misses; yttria-stabilised zirconia's optical permittivity, 9% on 1 value (mark 10%).", "For HfO2 and its alloys alone, the sizes were off by these amounts: static permittivity −31 to +145% (8 values).", "For ZrO2 and its alloys alone, the sizes were off by these amounts: static permittivity −11 to +27% (6 values); optical permittivity +9% (1 value).", "Laboratories differ by up to about half on these permittivities. Stiffnesses, piezoelectric constants, strained films and uncompensated vacancies weren't checked against measurements.", "Against denser k-meshes, in one or two doped cells, the semilocal permittivities, stiffnesses and e33 moved by 0.2% at most, and the shears' e by under 2%, but the one k-point splits tetragonal HfO2's two equal principal values by up to 6%.", "In 16 polar cells VASP, along our DFT code's patterns of shifts, differed on average by 2.9% in the ions' part of ε33, 3.7% in e33 and 0.6% in C33.", "In 3 doped hafnias, the standard deviation between two or three quasi-random arrangements was 0 to 2% in the monoclinic phase's mean static permittivity, 1 to 5% in the polar one's, 18 to 39% in the tetragonal one's and 7 to 43% in e33.", "In 5 doped zirconias, the standard deviation between two or three quasi-random arrangements was 0 to 1% in the monoclinic phase's mean static permittivity, 1 to 10% in the polar one's, 2 to 7% in the tetragonal one's and 3 to 32% in e33."], "phases": {"polar orthorhombic (Pca2₁)": {"mean_static_permittivity": {"r²SCAN+rVV10": 26.0, "r²SCAN": 27.3, "PBEsol": 27.3, "LDA": 25.2, "HSE06": 26.3}, "static_permittivity_11_22_33": {"r²SCAN+rVV10": [22.0, 28.1, 27.9], "r²SCAN": [22.5, 29.7, 29.7], "PBEsol": [23.3, 30.2, 28.3], "LDA": [21.8, 27.7, 26.2], "HSE06": [21.7, 28.6, 28.6]}, "mean_optical_permittivity": {"r²SCAN+rVV10": 5.02, "r²SCAN": 4.99, "PBEsol": 5.48, "LDA": 5.47, "HSE06": 4.64}, "e33_C_per_m2": {"r²SCAN+rVV10": -1.89, "r²SCAN": -1.82, "PBEsol": -1.69, "LDA": -1.9, "HSE06": -1.72}, "e31_C_per_m2": {"r²SCAN+rVV10": -2.01, "r²SCAN": -2.55, "PBEsol": -1.81, "LDA": -1.35, "HSE06": -2.65}, "e32_C_per_m2": {"r²SCAN+rVV10": -1.92, "r²SCAN": -2.05, "PBEsol": -1.75, "LDA": -1.64, "HSE06": -1.96}, "e15_C_per_m2": {"r²SCAN+rVV10": -0.29, "r²SCAN": -0.38, "PBEsol": -0.28, "LDA": -0.18, "HSE06": -0.41}, "e24_C_per_m2": {"r²SCAN+rVV10": 0.76, "r²SCAN": 0.74, "PBEsol": 0.8, "LDA": 0.81, "HSE06": 0.63}, "d33_pm_per_V": {"r²SCAN+rVV10": -3.4, "r²SCAN": -2.7, "PBEsol": -3.0, "LDA": -4.1, "HSE06": -2.4}, "d31_pm_per_V": {"r²SCAN+rVV10": -3.9, "r²SCAN": -7.1, "PBEsol": -3.5, "LDA": -1.2, "HSE06": -8.1}, "d32_pm_per_V": {"r²SCAN+rVV10": -2.7, "r²SCAN": -2.6, "PBEsol": -2.5, "LDA": -2.4, "HSE06": -2.2}, "d15_pm_per_V": {"r²SCAN+rVV10": -3.5, "r²SCAN": -5.3, "PBEsol": -3.6, "LDA": -2.0, "HSE06": -5.9}, "d24_pm_per_V": {"r²SCAN+rVV10": 9.1, "r²SCAN": 9.2, "PBEsol": 10.2, "LDA": 9.7, "HSE06": 7.6}, "d33f_pm_per_V": {"r²SCAN+rVV10": -5.35, "r²SCAN": -5.17, "PBEsol": -4.91, "LDA": -5.36, "HSE06": -4.72}, "C11_C22_C33_GPa": {"r²SCAN+rVV10": [339, 372, 353], "r²SCAN": [298, 367, 356], "PBEsol": [334, 362, 345], "LDA": [378, 382, 354], "HSE06": [290, 380, 371]}, "C23_C13_C12_GPa": {"r²SCAN+rVV10": [121, 99, 133], "r²SCAN": [117, 83, 113], "PBEsol": [122, 103, 135], "LDA": [130, 122, 158], "HSE06": [121, 79, 110]}, "C44_C55_C66_GPa": {"r²SCAN+rVV10": [84, 82, 120], "r²SCAN": [81, 72, 113], "PBEsol": [78, 78, 114], "LDA": [84, 88, 125], "HSE06": [84, 70, 113]}, "Hill_bulk_and_shear_moduli_GPa": {"r²SCAN+rVV10": [196, 103], "r²SCAN": [181, 98], "PBEsol": [195, 98], "LDA": [215, 105], "HSE06": [180, 99]}, "gap_eV": {"r²SCAN+rVV10": 4.08, "r²SCAN": 4.1, "PBEsol": 3.57, "LDA": 3.56, "HSE06": 5.25}, "lattice_constants_A": {"r²SCAN+rVV10": [5.277, 5.075, 5.099], "r²SCAN": [5.297, 5.086, 5.115], "PBEsol": [5.264, 5.065, 5.089], "LDA": [5.218, 5.029, 5.047], "HSE06": [5.281, 5.072, 5.102]}, "what_explains_them_in_r²SCAN+rVV10": {"volume_per_cation_site_A3": 34.14, "density_g_per_cm3": 6.525, "by_element": {"Y": {"coordination": 6.7, "bond_A": 2.26, "bader_charge_e": 2.25, "mean_born_charge_e": 4.02, "shift_against_O_pm_per_MV_per_cm": 1.01, "shift_against_O_pm_per_percent_of_strain": -1.75}, "Zr": {"coordination": 6.7, "bond_A": 2.147, "bader_charge_e": 2.69, "mean_born_charge_e": 5.38, "shift_against_O_pm_per_MV_per_cm": 0.97, "shift_against_O_pm_per_percent_of_strain": -1.3}, "Ta": {"coordination": 6.4, "bond_A": 2.038, "bader_charge_e": 3.03, "mean_born_charge_e": 6.3, "shift_against_O_pm_per_MV_per_cm": 0.85, "shift_against_O_pm_per_percent_of_strain": -1.25}, "O": {"coordination": 3.3, "bond_A": 2.137, "bader_charge_e": -1.34, "mean_born_charge_e": -2.66}}, "largest_shear_stress_that_the_held_shape_leaves_GPa": 0.3, "anions'_mean_polar_shift_A": 0.284, "effective_polar_frequency_per_cm": 294, "ions'_part_of_the_permittivity_33": {"linear": 23.0, "between fields of ±1 MV/cm": 23.0}, "with_the_ions_clamped": {"e33_C_per_m2": 0.64, "C33_GPa": 422}, "ions'_part_of_e33_C_per_m2": {"linear": -2.53, "between strains of ±0.5%": -2.53}}}, "tetragonal (P4₂/nmc)": {"mean_static_permittivity": {"r²SCAN+rVV10": 35.6, "r²SCAN": 38.7, "PBEsol": 37.8, "LDA": 34.3, "HSE06": 37.7}, "static_permittivity's_principal_values": {"r²SCAN+rVV10": [23.5, 41.3, 42.1], "r²SCAN": [23.2, 45.7, 47.3], "PBEsol": [25.5, 43.4, 44.4], "LDA": [25.7, 37.9, 39.4], "HSE06": [23.4, 43.5, 46.3]}, "mean_optical_permittivity": {"r²SCAN+rVV10": 5.01, "r²SCAN": 4.98, "PBEsol": 5.47, "LDA": 5.48, "HSE06": 4.65}, "Hill_bulk_and_shear_moduli_GPa": {"r²SCAN+rVV10": [196, 66]}, "gap_eV": {"r²SCAN+rVV10": 4.27, "r²SCAN": 4.29, "PBEsol": 3.75, "LDA": 3.73, "HSE06": 5.42}, "lattice_constants_A": {"r²SCAN+rVV10": [5.123, 5.193, 5.107], "r²SCAN": [5.132, 5.219, 5.118], "PBEsol": [5.111, 5.174, 5.096], "LDA": [5.073, 5.113, 5.057], "HSE06": [5.116, 5.198, 5.102]}, "share_of_Hf_and_Zr_with_eight_bonds_of_those_that_vacancies_allow": {"r²SCAN+rVV10": 0.96, "r²SCAN": 0.96, "PBEsol": 0.96, "LDA": 1.0, "HSE06": 0.92}, "what_explains_them_in_r²SCAN+rVV10": {"volume_per_cation_site_A3": 33.97, "density_g_per_cm3": 6.558, "by_element": {"Y": {"coordination": 7.8, "bond_A": 2.314, "bader_charge_e": 2.27, "mean_born_charge_e": 4.04, "shift_against_O_pm_per_MV_per_cm": 1.24}, "Zr": {"coordination": 6.8, "bond_A": 2.157, "bader_charge_e": 2.7, "mean_born_charge_e": 5.45, "shift_against_O_pm_per_MV_per_cm": 1.45}, "Ta": {"coordination": 4.8, "bond_A": 1.947, "bader_charge_e": 3.0, "mean_born_charge_e": 6.04, "shift_against_O_pm_per_MV_per_cm": 1.6}, "O": {"coordination": 3.2, "bond_A": 2.138, "bader_charge_e": -1.34, "mean_born_charge_e": -2.67}}, "largest_shear_stress_that_the_held_shape_leaves_GPa": 0.2, "anions'_mean_tetragonal_shift_along_a_b_c_A": [0.11, 0.24, 0.08], "effective_polar_frequency_per_cm": 243, "ions'_part_of_the_permittivity_33": {"linear": 36.3, "between fields of ±1 MV/cm": 36.4}}}, "monoclinic (P2₁/c)": {"mean_static_permittivity": {"r²SCAN+rVV10": 20.4, "r²SCAN": 20.7, "PBEsol": 21.2, "LDA": 20.0, "HSE06": 19.9}, "static_permittivity's_principal_values": {"r²SCAN+rVV10": [16.3, 21.6, 23.4], "r²SCAN": [16.8, 21.7, 23.7], "PBEsol": [17.1, 22.2, 24.4], "LDA": [16.1, 20.9, 23.0], "HSE06": [16.5, 20.5, 22.6]}, "mean_optical_permittivity": {"r²SCAN+rVV10": 4.88, "r²SCAN": 4.83, "PBEsol": 5.28, "LDA": 5.29, "HSE06": 4.49}, "Hill_bulk_and_shear_moduli_GPa": {"r²SCAN+rVV10": [154, 90]}, "gap_eV": {"r²SCAN+rVV10": 3.9, "r²SCAN": 3.87, "PBEsol": 3.35, "LDA": 3.37, "HSE06": 5.0}, "lattice_constants_A": {"r²SCAN+rVV10": [5.28, 5.132, 5.249], "r²SCAN": [5.335, 5.161, 5.239], "PBEsol": [5.298, 5.137, 5.226], "LDA": [5.234, 5.091, 5.198], "HSE06": [5.337, 5.161, 5.209]}, "what_explains_them_in_r²SCAN+rVV10": {"angles_deg": [90.0, 90.0, 98.9], "volume_per_cation_site_A3": 35.13, "density_g_per_cm3": 6.341, "by_element": {"Y": {"coordination": 6.7, "bond_A": 2.249, "bader_charge_e": 2.23, "mean_born_charge_e": 3.96, "shift_against_O_pm_per_MV_per_cm": 0.5}, "Zr": {"coordination": 6.7, "bond_A": 2.143, "bader_charge_e": 2.68, "mean_born_charge_e": 5.31, "shift_against_O_pm_per_MV_per_cm": 0.61}, "Ta": {"coordination": 6.5, "bond_A": 2.044, "bader_charge_e": 3.03, "mean_born_charge_e": 6.31, "shift_against_O_pm_per_MV_per_cm": 0.57}, "O": {"coordination": 3.3, "bond_A": 2.137, "bader_charge_e": -1.33, "mean_born_charge_e": -2.63}}, "largest_shear_stress_that_the_held_shape_leaves_GPa": 0.7, "effective_polar_frequency_per_cm": 338, "ions'_part_of_the_permittivity_33": {"linear": 16.5, "between fields of ±1 MV/cm": 16.5}}}}, "changes": {"from": "ZrO2, stress-free", "the polar phase's mean static permittivity": {"r²SCAN+rVV10": 1.0, "r²SCAN": 1.5, "PBEsol": 0.9, "LDA": 0.7, "HSE06": 1.5, "methods_agree_on_the_sign": "yes"}, "the polar phase's e33, in C/m²": {"r²SCAN+rVV10": -0.23, "r²SCAN": -0.34, "PBEsol": -0.13, "LDA": -0.12, "HSE06": -0.31, "methods_agree_on_the_sign": "yes"}, "the polar phase's d33 with its plane clamped, in pm/V": {"r²SCAN+rVV10": -0.92, "r²SCAN": -1.27, "PBEsol": -0.62, "LDA": -0.6, "HSE06": -1.16, "methods_agree_on_the_sign": "yes"}, "the tetragonal phase's mean static permittivity": {"r²SCAN+rVV10": -13.1, "r²SCAN": -18.1, "PBEsol": -13.7, "LDA": -5.9, "HSE06": -14.6, "methods_agree_on_the_sign": "yes"}, "the monoclinic phase's mean static permittivity": {"r²SCAN+rVV10": 0.6, "r²SCAN": 0.6, "PBEsol": 0.6, "LDA": 0.5, "HSE06": 0.7, "methods_agree_on_the_sign": "yes"}}, "r²SCAN+rVV10_structure_of_the_polar_phase": {"cell_A": [[10.555, 0.0, 0.0], [0.0, 10.149, 0.0], [0.0, 0.0, 10.199]], "fractional_positions": {"Y": "0.9882 0.9931 0.9970; 0.5117 0.7575 0.7468; 0.4846 0.4952 0.4983; 0.2378 0.2543 0.0026", "Zr": "0.9823 0.9934 0.4988; 0.0121 0.7572 0.7470; 0.0114 0.7587 0.2480; 0.9867 0.4925 0.9992; 0.9847 0.4941 0.5001; 0.0161 0.2582 0.7480; 0.0173 0.2585 0.2518; 0.7634 0.9908 0.7526; 0.7649 0.9907 0.2495; 0.7356 0.7608 0.0020; 0.7321 0.7622 0.5008; 0.7668 0.4918 0.2457; 0.7346 0.2563 0.9997; 0.7358 0.2584 0.4987; 0.4831 0.9862 0.0017; 0.4847 0.9942 0.5029; 0.5165 0.7592 0.2521; 0.4856 0.4921 0.0003; 0.5137 0.2584 0.7504; 0.2634 0.9898 0.7508; 0.2631 0.9904 0.2488; 0.2358 0.7554 0.0004; 0.2339 0.7622 0.5026; 0.2342 0.2599 0.5023", "Ta": "0.7677 0.4904 0.7503; 0.5189 0.2571 0.2487; 0.2671 0.4885 0.7541; 0.2657 0.4918 0.2504", "O": "0.8644 0.8472 0.8692; 0.8820 0.8587 0.6237; 0.8656 0.8581 0.3746; 0.8762 0.8499 0.1284; 0.9315 0.5830 0.8114; 0.8130 0.5906 0.5809; 0.9320 0.5922 0.3225; 0.8174 0.5887 0.0678; 0.8595 0.3615 0.8707; 0.8850 0.3605 0.6251; 0.8639 0.3601 0.3751; 0.8866 0.3577 0.1227; 0.9238 0.0970 0.8107; 0.8139 0.0925 0.5659; 0.9294 0.0927 0.3218; 0.8062 0.0914 0.0729; 0.6227 0.8946 0.8792; 0.6337 0.9072 0.6215; 0.6157 0.8985 0.3734; 0.6300 0.8932 0.1268; 0.6888 0.6418 0.8193; 0.5673 0.6773 0.5527; 0.6828 0.6574 0.3169; 0.5669 0.6585 0.0668; 0.6169 0.3966 0.8721; 0.6450 0.3966 0.6299; 0.6113 0.3836 0.3647; 0.6357 0.3898 0.1236; 0.6766 0.1587 0.8244; 0.5635 0.1683 0.5682; 0.6787 0.1621 0.3143; 0.5589 0.1639 0.0800; 0.3623 0.8606 0.8792; 0.3753 0.8638 0.6202; 0.3662 0.8613 0.3737; 0.3856 0.8448 0.1247; 0.4199 0.5837 0.8271; 0.3090 0.5972 0.5905; 0.4228 0.5912 0.3058; 0.3101 0.5813 0.0754; 0.3664 0.3610 0.8697; 0.3756 0.3565 0.6301; 0.3579 0.3578 0.3661; 0.3943 0.3591 0.1338; 0.4292 0.0944 0.8253; 0.3174 0.0947 0.5704; 0.4362 0.1055 0.3201; 0.3198 0.0749 0.0771; 0.1206 0.8796 0.8682; 0.1300 0.8967 0.6222; 0.1131 0.8876 0.3743; 0.1396 0.8842 0.1285; 0.1806 0.6439 0.8177; 0.0628 0.6644 0.5640; 0.1849 0.6477 0.3174; 0.0618 0.6625 0.0641; 0.1179 0.3974 0.8708; 0.1370 0.4016 0.6283; 0.1196 0.3984 0.3768; 0.1362 0.4094 0.1346; 0.1725 0.1513 0.8149; 0.0632 0.1673 0.5652; 0.1827 0.1561 0.3253; 0.0643 0.1680 0.0843"}}, "run_times": ["one phase's search with PET-MAD, and its r²SCAN+rVV10 relaxations in our DFT code, 6 runs (96 atoms): 187 to 329 s each on 8 vCPUs (AMD EPYC).", "r²SCAN+rVV10 relaxations and responses to fields and strains, for 3 phases, in our DFT code (96 atoms): 3,411 s on 16 vCPUs (AMD EPYC).", "the phases relaxed again in r²SCAN, in our DFT code, with steps from PET-MAD (96 atoms): 180 s on 8 vCPUs (AMD EPYC).", "r²SCAN relaxations and responses to fields and strains, for 3 phases, in our DFT code (96 atoms): 1,815 s on 16 vCPUs (AMD EPYC).", "the phases relaxed again in PBEsol, in our DFT code, with steps from PET-MAD (96 atoms): 110 s on 8 vCPUs (AMD EPYC).", "PBEsol relaxations and responses to fields and strains, for 3 phases, in our DFT code (96 atoms): 1,417 s on 16 vCPUs (AMD EPYC).", "the phases relaxed again in LDA, in our DFT code, with steps from PET-MAD (96 atoms): 138 s on 8 vCPUs (AMD EPYC).", "LDA relaxations and responses to fields and strains, for 3 phases, in our DFT code (96 atoms): 1,001 s on 16 vCPUs (AMD EPYC).", "HSE06 relaxations and responses to fields and strains, for 3 phases, in our DFT code (96 atoms): 382 s on one H200."]}